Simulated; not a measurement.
{"material": "amorphous Si₆₆Y₃₄ oxynitride with 62% N", "family": "silicate glasses and oxynitrides", "design": {"base": "Si", "second": "Y", "second_percent": 34, "third": null, "third_percent": 0, "fourth": null, "fourth_percent": 0, "nitrogen": 62}, "nominal_atomic_percent": {"N": 36.13, "O": 22.15, "Si": 27.54, "Y": 14.18}, "method": "The learned potential PET-MAD-S 1.6 cooled 6 melts of about 101 atoms (starting temperature 3800 to 4100 K) at 84 to 91 K/ps, with its pressure corrected to DFT's, to 45% of their starting temperature, and then to 300 K in a few ps. r²SCAN+rVV10 then relaxed each glass's atoms and volume at 0 K. Springs kept the hot anions from pairing. So fast a quench leaves more disorder than a real glass has, and the composition may really crystallise or unmix. VASP then calculated the cells in r²SCAN+rVV10 at one k-point, without spin. A cell counts as relaxed if no force is over 0.15 eV/Å. A learned potential proposes how the ions follow a strain or a field, and directions in which it slides are pinned. That can leave one cell's modulus a fifth too high. The moduli are Voigt's averages, an upper bound. Neighbours are counted within 1.32 times the cation's usual distance to its three nearest anions, and their means are over the cations. The mean bond length averages each kind of bond's median. The formation energy is from the elements' crystals and molecules, whose runs had their own cutoff and k-meshes, with no correction. The electrons' responses are plain r²SCAN's. The spectrum is of independent electrons on a finer mesh, with the empty bands raised by HSE06's shift. Tauc's line is fitted where α is 30,000 to 200,000 per cm, and no gap is given where it ends well below the cells' lowest transitions. The index is at 633 nm, from ε∞ in a finite field, with that spectrum's dispersion.", "check_against_measurements": {"summary": "Against measurements on dense films and bulk glasses of oxides and oxynitrides, this method's mean error, and its root-mean-square error in a change, were: density 1% low and 5% (45 cases); Young's modulus 18% low and 21% (29 cases); index 1% high and 3% (34 cases); dielectric constant κ 3% low and 37% (76 cases); Tauc gap 13% low and 23% (31 cases, and 1 with no value). Over amorphous materials of all sorts, they were 1% high and 2% for 50 bond lengths, and 1% high and 13% for 53 coordination numbers. No formation energy or thermal conductivity was compared.", "properties": {"density": {"bar": "met", "least_change_taken_as_resolved": "12%"}, "Young's modulus": {"bar": "missed, with an error in a change of 21% (23% among films), against a bar of 11% and 64% for predicting no change", "least_change_taken_as_resolved": "26%"}, "refractive index": {"bar": "missed, with an error in a change of 4.1% among films, against a bar of 3.5% and 19% for predicting no change", "least_change_taken_as_resolved": "7%"}, "dielectric constant κ": {"bar": "missed, with an error in a change of 37% (45% among films), against a bar of 15% and 90% for predicting no change", "least_change_taken_as_resolved": "45%"}, "Tauc gap": {"bar": "missed, with an error in a change of 23%, against a bar of 9% and 39% for predicting no change", "least_change_taken_as_resolved": "26%"}, "mean bond length": {"bar": "missed, with an error in a change of 2.7% among films, against a bar of 2% and 22% for predicting no change", "least_change_taken_as_resolved": "4%"}, "mean coordination number": {"bar": "missed, with an error in a change of 13% (15% among films), against a bar of 10% and 69% for predicting no change", "least_change_taken_as_resolved": "17%"}}}, "density_g_per_cm3": {"mean": 3.828, "standard_error": 0.038, "cells": 6}, "youngs_modulus_gpa": {"mean": 150.5, "standard_error": 7.434, "cells": 6}, "refractive_index": {"mean": 2.017, "standard_error": 0.008, "cells": 4}, "static_dielectric_constant": {"mean": 12.139, "standard_error": 0.208, "cells": 4}, "tauc_gap_ev": {"mean": 4.506, "standard_error": 0.067, "cells": 4}, "mean_coordination": {"mean": 4.766, "standard_error": 0.032, "cells": 6}, "mean_bond_length_angstrom": {"mean": 2.004, "standard_error": 0.003, "cells": 6}, "formation_energy_ev_per_atom": {"mean": -2.068, "standard_error": 0.017, "cells": 6}, "reuss_lower_bound_on_youngs_modulus_gpa": 143.104, "neighbours": {"N": {"Si": {"number": 2.197, "median_distance_angstrom": 1.726}, "Y": {"number": 1.422, "median_distance_angstrom": 2.402}}, "O": {"Si": {"number": 1.388, "median_distance_angstrom": 1.66}, "Y": {"number": 1.687, "median_distance_angstrom": 2.331}}, "Si": {"N": {"number": 2.886, "median_distance_angstrom": 1.726}, "O": {"number": 1.12, "median_distance_angstrom": 1.66}}, "Y": {"N": {"number": 3.605, "median_distance_angstrom": 2.402}, "O": {"number": 2.628, "median_distance_angstrom": 2.331}}}, "spectrum": {"note": "Near and below the gap it includes the defect states that so fast a quench leaves.", "photon_energy_ev": [3.5, 4.0, 4.5, 5.0, 5.5, 6.0, 6.5, 7.0, 7.5], "epsilon_2": [0.0, 0.003, 0.054, 0.235, 0.804, 1.525, 2.297, 2.968, 3.569]}, "notes_on_the_results": {"remarks": ["HSE06's highest filled and lowest empty levels at Γ, which may be a defect's, lie 4.09, 4.05, 4.27, 3.92 eV apart in the cells. It puts the six levels on each side of the gap 0.92 eV further apart, on average, than r²SCAN does.", "Tauc's line is fitted to the cells' mean r²SCAN spectrum of independent electrons, raised by that much, where α is 30,000 to 200,000 cm⁻¹. α first reaches 10,000 cm⁻¹ at 4.70 eV and 100,000 cm⁻¹ at 5.55 eV.", "The cells' own indices are 2.016, 1.995, 2.029, 2.028, and those cells' mean density is 3.851 g/cm³."]}, "run_times": ["melt and quench on the learned potential PET-MAD-S 1.6 (with VASP's single points, to correct its pressure), 6 runs (96 to 103 atoms): 6,774 to 8,701 s each on 4 vCPUs (AMD EPYC).", "r²SCAN+rVV10 relaxation in VASP, 6 runs (96 to 103 atoms): 301 to 1,224 s each on 16 vCPUs (AMD EPYC, Intel Xeon).", "r²SCAN response to a field in VASP, 4 runs (96 to 103 atoms): 730 to 976 s each on 16 vCPUs (Intel Xeon).", "r²SCAN+rVV10 force constants in VASP, 4 runs (96 to 103 atoms): 496 to 525 s each on 16 vCPUs (AMD EPYC, Intel Xeon).", "r²SCAN+rVV10 elastic constants in VASP, 6 runs (96 to 103 atoms): 631 to 1,044 s each on 16 vCPUs (AMD EPYC, Intel Xeon).", "HSE06 levels in VASP, 4 runs (96 to 103 atoms): 169 to 204 s each on 16 vCPUs (AMD EPYC).", "r²SCAN optical spectrum in VASP, 4 runs (96 to 103 atoms): 430 to 540 s each on 16 vCPUs (AMD EPYC, Intel Xeon)."]}